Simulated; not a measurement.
{"material": "Re on 3C-SiC(001)", "family": "contacts to silicon carbide", "design": {"semiconductor": "3C-SiC", "face": "(001)", "contact": "Re"}, "name": "Re on 3C-SiC(001)", "semiconductor": "3C-SiC", "semiconductor_face": "(001)", "contact": "Re", "contact_structure": "hcp", "contact_space_group": "P6_3/mmc", "spin": "none, so any magnetic order is left out", "terminating_element": null, "segregated_element": null, "method": "Periodic cells of alternating semiconductor and contact, each with two interfaces and its own orientation of the contact, which takes the strain. The learned potential PET-MAD chose each cell's endings and arrangement. Our DFT code then relaxed all but the semiconductor's middle in r²SCAN (PAW, 480 eV). A barrier joins r²SCAN's Fermi level to the bulk's HSE06 band edges through the electrostatic potential in that middle, with spin–orbit coupling in the valence edge. It and the interface energy are means of the cell's two interfaces. The interface energy is against the bulk semiconductor and the strained contact, whose strain energy is the learned potential's, at the chemical potentials given, which are in the middle of any range that is left free, and against the pure element for any added atoms. That with no reservoir has each cell at the potentials that favour it least, of those that the two crystals allow. A relaxation has settled once its forces are under 0.12 eV/Å and the next step promises under 0.03 eV, or once they are under 0.35 eV/Å and two steps have gained under 0.03 eV.", "check_against_measurements": {"summary": "This method failed its comparison with measurements on such contacts. Against 8 published barriers of cleanly laid or reacted contacts on bare 6H-SiC, it was 0.39 eV off (root mean square), and 0.18 eV too high on average. Seven more, on oxygen-covered 3C-SiC, were 0.71 eV too low. Over all 15, the difference between two contacts was 0.51 eV off, which is worse than the 0.41 eV of predicting none, and had the right sign in only 12 of 23 pairs that differ by 0.2 eV or more. Most compounds, and interface energies, are unchecked. The calculated gaps are 0.11 to 0.14 eV under the measured ones in Hara's thesis (Kyoto University). So these values are this method's, and aren't known to be a real contact's.", "properties": {}}, "notes": ["every interface is clean and at 0 K; the search lets the outer 3 to 4 Å of each crystal mix, which for a reactive metal can take up most or all of the contact, as that may be only 11 Å thick", "the search is short and can miss the lowest arrangement, and the barriers have no image lowering or band bending", "the k-mesh is shifted to leave out the zone's centre, so states at a band's very edge aren't sampled; a negative barrier means that the Fermi level lies in the band, and its size is rough", "VASP supplied the band edges' small steps from the k-mesh to the true extrema, and the spin–orbit shift"], "electron_barrier_eV": 0.65, "hole_barrier_eV": 1.57, "hse06_band_gap_eV": 2.22, "interface_energy_J_per_m2": 2.23, "interface_energy_with_no_reservoir_J_per_m2": 2.58, "values_are": "means over the cells", "cells_without_a_result": 0, "barrier_standard_error_eV": 0.19, "barrier_standard_error_is": "from the 0.27 eV by which such a contact's cells usually scatter", "chemical_potentials_against_the_elements_eV": {"Si": -0.36, "C": -0.36, "Re": 0.0}, "cells": [{"contact_face": "(10-10)", "contact_strains_percent": [5.2, -2.4], "area_angstrom2": 75.8, "formula": "C72Re71Si81", "electron_barrier_eV": 0.58, "hole_barrier_eV": 1.64, "interface_energy_J_per_m2": 2.1, "k_mesh": [4, 4, 1], "largest_force_eV_per_angstrom": 0.044, "relaxation_settled": true, "thickest_mixed_layer_angstrom": 0.4, "contact_atoms": 71, "contact_atoms_over_3.6_angstrom_from_the_semiconductors": 44, "structure_from_the_learned_potential": {"lattice_angstrom": [[6.157, 6.157, 0.0], [-6.157, 6.157, 0.0], [1.539, -1.548, 35.564]], "species": ["Re", "Re", "Re", "Re", "Re", "Re", "Re", "Re", "Re", "Re", "Re", "Re", "Re", "Re", "Re", "Re", "Si", "Re", "Re", "Re", "Re", "Re", "Re", "Re", "Si", "Si", "Si", "Si", "Si", "Si", "Si", "Si", "C", "C", "C", "C", "C", "C", "C", "C", "Si", "Si", "Si", "Si", "Si", "Si", "Si", "Si", "C", "C", "C", "C", "C", "C", "C", "C", "Si", "Si", "Si", "Si", "Si", "Si", "Si", "Si", "C", "C", "C", "C", "C", "C", "C", "C", "Si", "Si", "Si", "Si", "Si", "Si", "Si", "Si", "C", "C", "C", "C", "C", "C", "C", "C", "Si", "Si", "Si", "Si", "Si", "Si", "Si", "Si", "C", "C", "C", "C", "C", "C", "C", "C", "Si", "Si", "Si", "Si", "Si", "Si", "Si", "Si", "C", "C", "C", "C", "C", "C", "C", "C", "Si", "Si", "Si", "Si", "Si", "Si", "Si", "Si", "C", "C", "C", "C", "C", "C", "C", "C", "Si", "Si", "Si", "Si", "Si", "Si", "Si", "Si", "C", "C", "C", "C", "C", "C", "C", "C", "Si", "Si", "Si", "Si", "Si", "Si", "Si", "Si", "C", "C", "C", "C", "C", "C", "C", "C", "Si", "Si", "Si", "Si", "Si", "Si", "Si", "Si", "Re", "Re", "Re", "Re", "Re", "Re", "Re", "Re", "Re", "Re", "Re", "Re", "Re", "Re", "Re", "Re", "Re", "Re", "Re", "Re", "Re", "Re", "Re", "Re", "Re", "Re", "Re", "Re", "Re", "Re", "Re", "Re", "Re", "Re", "Re", "Re", "Re", "Re", "Re", "Re", "Re", "Re", "Re", "Re", "Re", "Re", "Re", "Re"], "cartesian_positions_angstrom": [[0.001, 1.549, -15.153], [-3.076, 4.611, -15.156], [4.094, 5.601, -15.091], [-1.014, 6.717, -15.087], [2.096, 3.603, -15.086], [0.985, 8.715, -15.088], [-0.503, 4.143, -14.603], [3.583, 8.172, -14.6], [-1.537, 9.24, -14.422], [1.542, 6.163, -14.426], [-3.62, 7.137, -14.396], [0.541, 11.334, -14.392], [2.132, 9.734, -12.825], [0.948, 2.575, -12.816], [5.194, 6.749, -12.78], [-2.113, 5.556, -12.773], [-1.537, 3.078, -12.63], [-0.01, 7.691, -12.55], [3.094, 4.623, -12.55], [0.418, 5.051, -12.276], [2.668, 7.256, -12.266], [-2.653, 8.175, -12.217], [-0.423, 10.289, -12.211], [-4.61, 6.153, -12.098], [-1.311, 4.74, -10.441], [4.388, 7.587, -10.441], [-4.33, 7.889, -10.415], [1.243, 10.595, -10.409], [1.377, 7.65, -10.298], [1.697, 4.671, -10.296], [-1.364, 7.73, -10.273], [4.437, 4.592, -10.275], [-4.619, 6.162, -9.439], [-1.538, 3.085, -9.42], [-1.494, 6.164, -9.233], [4.572, 6.159, -9.236], [1.511, 9.203, -9.227], [1.568, 3.12, -9.225], [1.539, 6.161, -9.166], [-1.54, 9.24, -9.154], [-3.08, 6.145, -8.241], [0.0, 0.021, -8.241], [-3.065, 3.089, -8.225], [-0.013, 3.076, -8.225], [0.006, 6.146, -8.113], [3.072, 6.177, -8.114], [-0.005, 9.248, -8.107], [-3.073, 9.232, -8.107], [-0.001, 1.544, -7.126], [-3.078, 4.62, -7.127], [-3.096, 7.663, -7.089], [0.016, 10.816, -7.089], [3.092, 7.734, -7.08], [-0.017, 4.588, -7.079], [3.077, 4.625, -7.046], [-0.001, 7.698, -7.046], [-4.608, 4.63, -6.002], [1.529, 1.53, -6.002], [-1.529, 1.548, -5.997], [-1.55, 4.612, -5.996], [4.628, 4.633, -5.982], [-1.55, 7.686, -5.981], [1.53, 4.608, -5.978], [1.547, 7.711, -5.978], [-1.54, 3.08, -4.902], [-1.543, 6.15, -4.9], [-4.618, 6.159, -4.903], [1.536, 3.068, -4.901], [1.539, 6.159, -4.901], [1.542, 9.251, -4.901], [-1.54, 9.238, -4.904], [4.621, 6.168, -4.9], [0.0, 0.0, -3.81], [0.0, 3.079, -3.81], [-3.079, 3.079, -3.81], [-3.079, 6.157, -3.81], [3.079, 3.079, -3.81], [3.079, 6.157, -3.81], [0.0, 6.157, -3.81], [0.0, 9.236, -3.81], [0.0, 1.539, -2.721], [0.0, 4.618, -2.721], [-3.079, 4.618, -2.721], [-3.079, 7.696, -2.721], [3.079, 4.618, -2.721], [3.079, 7.696, -2.721], [0.0, 7.696, -2.721], [0.0, 10.775, -2.721], [1.539, 10.775, -1.633], [1.539, 1.539, -1.633], [4.618, 7.696, -1.633], [-1.539, 4.618, -1.633], [-1.539, 7.696, -1.633], [4.618, 4.618, -1.633], [1.539, 4.618, -1.633], [1.539, 7.696, -1.633], [-4.618, 6.157, -0.544], [1.539, 3.079, -0.544], [-1.539, 3.079, -0.544], [-1.539, 6.157, -0.544], [-1.539, 9.236, -0.544], [4.618, 6.157, -0.544], [1.539, 6.157, -0.544], [1.539, 9.236, -0.544], [-3.079, 3.079, 0.544], [-3.079, 6.157, 0.544], [0.0, 0.0, 0.544], [0.0, 3.079, 0.544], [0.0, 6.157, 0.544], [0.0, 9.236, 0.544], [3.079, 3.079, 0.544], [3.079, 6.157, 0.544], [-3.079, 4.618, 1.633], [-3.079, 7.696, 1.633], [0.0, 1.539, 1.633], [0.0, 4.618, 1.633], [0.0, 7.696, 1.633], [0.0, 10.775, 1.633], [3.079, 4.618, 1.633], [3.079, 7.696, 1.633], [4.618, 7.696, 2.721], [-1.539, 4.618, 2.721], [-4.618, 4.618, 2.721], [1.539, 1.539, 2.721], [1.539, 4.618, 2.721], [1.539, 7.696, 2.721], [-1.539, 7.696, 2.721], [4.618, 4.618, 2.721], [-1.539, 3.079, 3.81], [-1.539, 6.157, 3.81], [-4.618, 6.157, 3.81], [1.539, 3.079, 3.81], [1.539, 6.157, 3.81], [1.539, 9.236, 3.81], [-1.539, 9.236, 3.81], [4.618, 6.157, 3.81], [0.007, 0.008, 4.907], [-0.006, 3.066, 4.907], [-3.072, 3.088, 4.907], [-3.085, 6.144, 4.907], [3.07, 3.066, 4.89], [3.088, 6.166, 4.89], [-0.009, 6.144, 4.89], [0.01, 9.244, 4.89], [0.0, 7.694, 5.954], [3.079, 4.616, 5.953], [-0.038, 4.597, 5.994], [-3.116, 7.674, 5.993], [3.117, 7.714, 5.994], [0.038, 10.792, 5.994], [0.0, 1.537, 6.035], [-3.078, 4.616, 6.036], [1.527, 4.62, 7.015], [1.552, 7.687, 7.016], [-1.551, 7.698, 7.015], [-1.527, 10.765, 7.016], [-1.554, 4.606, 7.146], [1.525, 1.528, 7.145], [-1.523, 1.544, 7.146], [-4.602, 4.623, 7.147], [1.539, 6.152, 8.058], [-1.538, 9.231, 8.058], [-1.512, 6.188, 8.14], [1.566, 3.11, 8.138], [4.592, 6.118, 8.14], [1.513, 9.198, 8.142], [-4.619, 6.155, 8.35], [-1.54, 3.076, 8.35], [-0.049, 9.054, 9.194], [3.03, 5.976, 9.191], [0.05, 6.334, 9.194], [3.128, 3.254, 9.192], [-0.17, 11.999, 9.326], [2.909, 8.919, 9.326], [-2.904, 6.467, 9.326], [0.174, 3.387, 9.326], [-4.614, 6.15, 11.051], [-1.539, 3.077, 11.051], [-2.581, 8.124, 11.13], [0.5, 5.045, 11.131], [-0.495, 10.339, 11.134], [2.586, 7.26, 11.134], [3.081, 4.616, 11.477], [0.002, 7.694, 11.489], [-2.061, 5.562, 11.771], [1.016, 2.481, 11.762], [2.069, 9.828, 11.772], [5.149, 6.753, 11.763], [-3.617, 7.146, 13.348], [-0.54, 4.069, 13.348], [0.544, 11.324, 13.352], [3.621, 8.246, 13.352], [-1.539, 9.233, 13.361], [1.539, 6.156, 13.361], [-1.0, 6.691, 14.012], [2.078, 3.613, 14.001], [1.007, 8.699, 14.013], [4.087, 5.62, 14.001], [-3.076, 4.616, 14.085], [0.003, 1.538, 14.072], [-0.521, 10.249, 15.673], [2.552, 7.176, 15.672], [-2.554, 8.209, 15.672], [0.519, 5.136, 15.673], [-4.622, 6.158, 15.732], [-1.537, 3.073, 15.732], [3.078, 4.612, 16.397], [-0.001, 7.69, 16.425], [1.05, 2.586, 16.416], [-2.037, 5.653, 16.447], [5.109, 6.64, 16.414], [2.039, 9.729, 16.446], [-1.53, 9.226, 18.047], [1.528, 6.156, 18.046], [-3.566, 7.199, 18.054], [-0.494, 4.122, 18.055], [0.493, 11.261, 18.054], [3.567, 8.184, 18.052], [2.087, 3.618, 18.779], [-1.017, 6.678, 18.819], [0.001, 1.533, 18.712], [-3.079, 4.612, 18.78], [4.071, 5.609, 18.775], [1.017, 8.702, 18.816]]}, "structure_relaxed_in_r2scan": {"lattice_angstrom": [[6.157, 6.157, 0.0], [-6.157, 6.157, 0.0], [1.538, -1.536, 35.566]], "species": ["Re", "Re", "Re", "Re", "Re", "Re", "Re", "Re", "Re", "Re", "Re", "Re", "Re", "Re", "Re", "Re", "Si", "Re", "Re", "Re", "Re", "Re", "Re", "Re", "Si", "Si", "Si", "Si", "Si", "Si", "Si", "Si", "C", "C", "C", "C", "C", "C", "C", "C", "Si", "Si", "Si", "Si", "Si", "Si", "Si", "Si", "C", "C", "C", "C", "C", "C", "C", "C", "Si", "Si", "Si", "Si", "Si", "Si", "Si", "Si", "C", "C", "C", "C", "C", "C", "C", "C", "Si", "Si", "Si", "Si", "Si", "Si", "Si", "Si", "C", "C", "C", "C", "C", "C", "C", "C", "Si", "Si", "Si", "Si", "Si", "Si", "Si", "Si", "C", "C", "C", "C", "C", "C", "C", "C", "Si", "Si", "Si", "Si", "Si", "Si", "Si", "Si", "C", "C", "C", "C", "C", "C", "C", "C", "Si", "Si", "Si", "Si", "Si", "Si", "Si", "Si", "C", "C", "C", "C", "C", "C", "C", "C", "Si", "Si", "Si", "Si", "Si", "Si", "Si", "Si", "C", "C", "C", "C", "C", "C", "C", "C", "Si", "Si", "Si", "Si", "Si", "Si", "Si", "Si", "C", "C", "C", "C", "C", "C", "C", "C", "Si", "Si", "Si", "Si", "Si", "Si", "Si", "Si", "Re", "Re", "Re", "Re", "Re", "Re", "Re", "Re", "Re", "Re", "Re", "Re", "Re", "Re", "Re", "Re", "Re", "Re", "Re", "Re", "Re", "Re", "Re", "Re", "Re", "Re", "Re", "Re", "Re", "Re", "Re", "Re", "Re", "Re", "Re", "Re", "Re", "Re", "Re", "Re", "Re", "Re", "Re", "Re", "Re", "Re", "Re", "Re"], "cartesian_positions_angstrom": [[0.018, 1.546, -15.165], [-3.086, 4.599, -15.163], [4.098, 5.6, -15.067], [-1.01, 6.702, -15.065], [2.082, 3.595, -15.076], [1.006, 8.706, -15.079], [-0.506, 4.132, -14.64], [3.594, 8.168, -14.639], [-1.535, 9.23, -14.502], [1.546, 6.153, -14.446], [-3.567, 7.162, -14.43], [0.497, 11.297, -14.431], [2.133, 9.751, -12.809], [0.947, 2.552, -12.805], [5.188, 6.714, -12.76], [-2.107, 5.588, -12.753], [-1.538, 3.073, -12.656], [0.003, 7.7, -12.557], [3.08, 4.611, -12.557], [0.415, 5.046, -12.341], [2.667, 7.266, -12.33], [-2.644, 8.208, -12.221], [-0.433, 10.258, -12.22], [-4.615, 6.152, -12.232], [-1.288, 4.718, -10.42], [4.362, 7.594, -10.418], [-4.328, 7.821, -10.402], [1.248, 10.648, -10.4], [1.371, 7.658, -10.306], [1.705, 4.655, -10.308], [-1.331, 7.717, -10.284], [4.41, 4.596, -10.285], [-4.616, 6.155, -9.378], [-1.538, 3.077, -9.412], [-1.494, 6.15, -9.23], [4.574, 6.163, -9.229], [1.511, 9.22, -9.232], [1.569, 3.093, -9.234], [1.538, 6.156, -9.166], [-1.54, 9.235, -9.154], [-3.07, 6.136, -8.219], [-0.006, 0.021, -8.22], [-3.074, 3.092, -8.22], [-0.003, 3.064, -8.22], [0.012, 6.137, -8.113], [3.065, 6.177, -8.114], [-0.006, 9.252, -8.112], [-3.073, 9.219, -8.112], [-0.002, 1.542, -7.109], [-3.075, 4.613, -7.108], [-3.093, 7.661, -7.078], [0.013, 10.81, -7.078], [3.09, 7.73, -7.075], [-0.011, 4.583, -7.074], [3.078, 4.62, -7.05], [0.0, 7.694, -7.05], [-4.611, 4.626, -5.997], [1.532, 1.53, -5.995], [-1.533, 1.547, -5.994], [-1.544, 4.61, -5.994], [4.626, 4.629, -5.982], [-1.548, 7.685, -5.982], [1.533, 4.606, -5.98], [1.546, 7.709, -5.981], [-1.539, 3.078, -4.898], [-1.541, 6.149, -4.898], [-4.618, 6.156, -4.899], [1.538, 3.069, -4.898], [1.539, 6.158, -4.902], [1.541, 9.246, -4.898], [-1.539, 9.236, -4.901], [4.619, 6.166, -4.898], [0.0, 0.0, -3.81], [0.0, 3.079, -3.81], [-3.079, 3.079, -3.81], [-3.079, 6.157, -3.81], [3.079, 3.079, -3.81], [3.079, 6.157, -3.81], [0.0, 6.157, -3.81], [0.0, 9.236, -3.81], [0.0, 1.539, -2.721], [0.0, 4.618, -2.721], [-3.079, 4.618, -2.721], [-3.079, 7.696, -2.721], [3.079, 4.618, -2.721], [3.079, 7.696, -2.721], [0.0, 7.696, -2.721], [0.0, 10.775, -2.721], [1.539, 10.775, -1.633], [1.539, 1.539, -1.633], [4.618, 7.696, -1.633], [-1.539, 4.618, -1.633], [-1.539, 7.696, -1.633], [4.618, 4.618, -1.633], [1.539, 4.618, -1.633], [1.539, 7.696, -1.633], [-4.618, 6.157, -0.544], [1.539, 3.079, -0.544], [-1.539, 3.079, -0.544], [-1.539, 6.157, -0.544], [-1.539, 9.236, -0.544], [4.618, 6.157, -0.544], [1.539, 6.157, -0.544], [1.539, 9.236, -0.544], [-3.079, 3.079, 0.544], [-3.079, 6.157, 0.544], [0.0, 0.0, 0.544], [0.0, 3.079, 0.544], [0.0, 6.157, 0.544], [0.0, 9.236, 0.544], [3.079, 3.079, 0.544], [3.079, 6.157, 0.544], [-3.079, 4.618, 1.633], [-3.079, 7.696, 1.633], [0.0, 1.539, 1.633], [0.0, 4.618, 1.633], [0.0, 7.696, 1.633], [0.0, 10.775, 1.633], [3.079, 4.618, 1.633], [3.079, 7.696, 1.633], [4.618, 7.696, 2.721], [-1.539, 4.618, 2.721], [-4.618, 4.618, 2.721], [1.539, 1.539, 2.721], [1.539, 4.618, 2.721], [1.539, 7.696, 2.721], [-1.539, 7.696, 2.721], [4.618, 4.618, 2.721], [-1.539, 3.079, 3.81], [-1.539, 6.157, 3.81], [-4.618, 6.157, 3.81], [1.539, 3.079, 3.81], [1.539, 6.157, 3.81], [1.539, 9.236, 3.81], [-1.539, 9.236, 3.81], [4.618, 6.157, 3.81], [0.006, 0.006, 4.905], [-0.006, 3.074, 4.905], [-3.073, 3.084, 4.905], [-3.085, 6.152, 4.905], [3.07, 3.072, 4.893], [3.087, 6.165, 4.893], [-0.009, 6.15, 4.893], [0.009, 9.243, 4.894], [0.0, 7.696, 5.962], [3.079, 4.618, 5.962], [-0.036, 4.605, 5.988], [-3.115, 7.684, 5.987], [3.115, 7.71, 5.987], [0.036, 10.788, 5.987], [0.0, 1.54, 6.019], [-3.078, 4.618, 6.019], [1.52, 4.629, 7.022], [1.56, 7.687, 7.022], [-1.56, 7.707, 7.022], [-1.519, 10.765, 7.022], [-1.56, 4.621, 7.134], [1.519, 1.542, 7.134], [-1.518, 1.538, 7.134], [-4.597, 4.617, 7.134], [1.54, 6.158, 8.068], [-1.54, 9.236, 8.068], [-1.536, 6.192, 8.141], [1.542, 3.115, 8.14], [4.615, 6.122, 8.14], [1.537, 9.202, 8.141], [-4.618, 6.158, 8.308], [-1.538, 3.079, 8.308], [-0.027, 9.007, 9.199], [3.053, 5.929, 9.199], [0.027, 6.388, 9.199], [3.104, 3.308, 9.199], [-0.137, 11.987, 9.316], [2.943, 8.91, 9.315], [-2.943, 6.485, 9.314], [0.137, 3.408, 9.315], [-4.616, 6.153, 11.114], [-1.539, 3.083, 11.114], [-2.561, 8.139, 11.132], [0.518, 5.061, 11.137], [-0.518, 10.332, 11.138], [2.562, 7.254, 11.133], [3.079, 4.618, 11.51], [0.0, 7.697, 11.505], [-2.064, 5.573, 11.775], [1.018, 2.488, 11.763], [2.066, 9.821, 11.775], [5.142, 6.749, 11.762], [-3.599, 7.159, 13.368], [-0.52, 4.081, 13.366], [0.523, 11.31, 13.366], [3.602, 8.233, 13.367], [-1.534, 9.23, 13.423], [1.537, 6.161, 13.423], [-1.003, 6.684, 14.012], [2.076, 3.602, 13.99], [1.006, 8.707, 14.011], [4.084, 5.631, 13.99], [-3.077, 4.617, 14.103], [0.001, 1.539, 14.092], [-0.51, 10.262, 15.715], [2.573, 7.184, 15.713], [-2.57, 8.205, 15.713], [0.514, 5.127, 15.715], [-4.611, 6.153, 15.715], [-1.542, 3.08, 15.715], [3.08, 4.616, 16.386], [0.003, 7.695, 16.425], [1.037, 2.588, 16.394], [-2.032, 5.645, 16.431], [5.125, 6.644, 16.393], [2.036, 9.745, 16.431], [-1.528, 9.238, 18.067], [1.532, 6.15, 18.067], [-3.576, 7.194, 18.064], [-0.496, 4.124, 18.084], [0.5, 11.266, 18.084], [3.58, 8.196, 18.063], [2.083, 3.597, 18.727], [-1.028, 6.672, 18.768], [0.001, 1.538, 18.703], [-3.076, 4.616, 18.793], [4.078, 5.635, 18.725], [1.031, 8.717, 18.767]]}}, {"contact_face": "(10-10)", "contact_strains_percent": [5.9, -3.0], "area_angstrom2": 75.8, "formula": "C80Re71Si90", "electron_barrier_eV": 0.72, "hole_barrier_eV": 1.5, "interface_energy_J_per_m2": 2.35, "rough_electron_barriers_at_the_semiconductors_upper_and_lower_faces_from_the_field_in_its_middle_eV": [0.79, 0.65], "k_mesh": [4, 2, 1], "largest_force_eV_per_angstrom": 0.196, "relaxation_settled": true, "thickest_mixed_layer_angstrom": 0.4, "contact_atoms": 71, "contact_atoms_over_3.6_angstrom_from_the_semiconductors": 44, "structure_from_the_learned_potential": {"lattice_angstrom": [[3.079, 6.157, 0.0], [-9.236, 6.157, 0.0], [-2.404, 1.611, 38.253]], "species": ["Re", "Re", "Re", "Re", "Re", "Re", "Re", "Re", "Re", "Re", "Re", "Re", "Re", "Re", "Re", "Re", "Re", "Re", "Re", "Re", "Re", "Re", "Re", "Re", "Si", "Si", "Si", "Si", "Si", "Si", "Si", "Si", "Si", "C", "C", "C", "C", "C", "C", "C", "C", "Si", "Si", "Si", "Si", "Si", "Si", "Si", "Si", "C", "C", "C", "C", "C", "C", "C", "C", "Si", "Si", "Si", "Si", "Si", "Si", "Si", "Si", "C", "C", "C", "C", "C", "C", "C", "C", "Si", "Si", "Si", "Si", "Si", "Si", "Si", "Si", "C", "C", "C", "C", "C", "C", "C", "C", "Si", "Si", "Si", "Si", "Si", "Si", "Si", "Si", "C", "C", "C", "C", "C", "C", "C", "C", "Si", "Si", "Si", "Si", "Si", "Si", "Si", "Si", "C", "C", "C", "C", "C", "C", "C", "C", "Si", "Si", "Si", "Si", "Si", "Si", "Si", "Si", "C", "C", "C", "C", "C", "C", "C", "C", "Si", "Si", "Si", "Si", "Si", "Si", "Si", "Si", "C", "C", "C", "C", "C", "C", "C", "C", "Si", "Si", "Si", "Si", "Si", "Si", "Si", "Si", "C", "C", "C", "C", "C", "C", "C", "C", "Si", "Si", "Si", "Si", "Si", "Si", "Si", "Si", "C", "C", "C", "C", "C", "C", "C", "C", "Si", "Si", "Si", "Si", "Si", "Si", "Si", "Si", "Re", "Re", "Re", "Re", "Re", "Si", "Re", "Re", "Re", "Re", "Re", "Re", "Re", "Re", "Re", "Re", "Re", "Re", "Re", "Re", "Re", "Re", "Re", "Re", "Re", "Re", "Re", "Re", "Re", "Re", "Re", "Re", "Re", "Re", "Re", "Re", "Re", "Re", "Re", "Re", "Re", "Re", "Re", "Re", "Re", "Re", "Re", "Re"], "cartesian_positions_angstrom": [[0.374, 7.239, -15.545], [-0.153, 2.102, -15.53], [-6.821, 9.251, -15.497], [-2.193, 6.175, -15.5], [-4.237, 10.259, -15.464], [-4.779, 5.14, -15.458], [0.08, 4.685, -14.838], [2.708, 5.726, -14.768], [-7.013, 6.621, -14.71], [-4.502, 7.694, -14.703], [-1.983, 8.772, -14.689], [-2.467, 3.596, -14.676], [1.108, 2.519, -13.222], [-0.918, 6.695, -13.218], [-5.523, 9.732, -13.164], [-3.471, 5.645, -13.148], [-1.46, 1.544, -13.141], [-6.056, 4.624, -12.937], [1.469, 4.971, -12.622], [-1.122, 4.191, -12.471], [-5.877, 7.325, -12.381], [-3.198, 8.074, -12.371], [-8.356, 6.117, -12.355], [-3.778, 3.138, -12.336], [2.104, 6.593, -10.92], [-2.008, 2.528, -10.867], [-4.324, 10.794, -10.47], [-4.849, 4.607, -10.457], [-7.475, 7.539, -10.426], [-1.694, 7.86, -10.4], [-4.58, 7.703, -10.335], [1.112, 4.453, -10.311], [-1.266, 4.762, -10.181], [-7.752, 9.084, -9.332], [-4.65, 9.276, -9.312], [-4.562, 6.135, -9.298], [-1.507, 6.327, -9.27], [1.6, 6.013, -9.238], [-7.588, 6.097, -9.221], [-1.628, 9.306, -9.207], [-1.635, 3.194, -9.181], [-6.184, 9.23, -8.226], [-0.042, 3.019, -8.197], [0.046, 6.217, -8.193], [-3.06, 6.187, -8.18], [-6.092, 12.253, -8.181], [-6.09, 6.144, -8.149], [-3.136, 9.267, -8.145], [-3.157, 3.132, -8.14], [0.005, 4.618, -7.13], [-6.142, 7.706, -7.098], [-0.003, 1.5, -7.096], [-6.154, 10.74, -7.085], [-3.098, 7.712, -7.078], [0.0, 7.726, -7.076], [-3.084, 4.661, -7.063], [-6.155, 4.627, -7.044], [1.536, 4.61, -6.006], [-1.53, 4.625, -6.002], [-7.691, 7.692, -6.004], [-1.546, 7.702, -5.991], [-1.537, 1.537, -5.99], [-4.623, 7.706, -5.983], [-4.622, 10.77, -5.979], [-4.617, 4.632, -5.969], [1.536, 6.152, -4.906], [-1.534, 3.082, -4.906], [-4.618, 9.237, -4.89], [-7.7, 6.159, -4.902], [-7.699, 9.232, -4.908], [-1.537, 6.16, -4.904], [-4.615, 3.082, -4.896], [-4.622, 6.168, -4.89], [-6.157, 9.236, -3.81], [0.0, 0.0, -3.81], [-3.079, 6.157, -3.81], [-3.079, 9.236, -3.81], [-6.157, 6.157, -3.81], [0.0, 3.079, -3.81], [0.0, 6.157, -3.81], [-3.079, 3.079, -3.81], [-6.157, 10.775, -2.721], [0.0, 1.539, -2.721], [-3.079, 7.696, -2.721], [-6.157, 4.618, -2.721], [-6.157, 7.696, -2.721], [0.0, 4.618, -2.721], [0.0, 7.696, -2.721], [-3.079, 4.618, -2.721], [-4.618, 7.696, -1.633], [-4.618, 10.775, -1.633], [-1.539, 4.618, -1.633], [-1.539, 7.696, -1.633], [-4.618, 4.618, -1.633], [-7.696, 7.696, -1.633], [1.539, 4.618, -1.633], [-1.539, 1.539, -1.633], [-4.618, 9.236, -0.544], [-7.696, 6.157, -0.544], [-1.539, 6.157, -0.544], [-4.618, 3.079, -0.544], [-4.618, 6.157, -0.544], [1.539, 3.079, -0.544], [1.539, 6.157, -0.544], [-1.539, 3.079, -0.544], [-3.079, 6.157, 0.544], [-3.079, 9.236, 0.544], [0.0, 3.079, 0.544], [0.0, 6.157, 0.544], [-3.079, 3.079, 0.544], [-6.157, 6.157, 0.544], [-6.157, 9.236, 0.544], [0.0, 0.0, 0.544], [-3.079, 7.696, 1.633], [-6.157, 4.618, 1.633], [0.0, 4.618, 1.633], [0.0, 7.696, 1.633], [-3.079, 4.618, 1.633], [-6.157, 7.696, 1.633], [-6.157, 10.775, 1.633], [0.0, 1.539, 1.633], [-1.539, 4.618, 2.721], [-1.539, 7.696, 2.721], [-7.696, 7.696, 2.721], [1.539, 4.618, 2.721], [-1.539, 1.539, 2.721], [-4.618, 4.618, 2.721], [-4.618, 7.696, 2.721], [-4.618, 10.775, 2.721], [-1.539, 6.157, 3.81], [-4.618, 3.079, 3.81], [1.539, 3.079, 3.81], [1.539, 6.157, 3.81], [-1.539, 3.079, 3.81], [-4.618, 6.157, 3.81], [-4.618, 9.236, 3.81], [-7.696, 6.157, 3.81], [0.001, 3.079, 4.902], [0.002, 6.154, 4.902], [-6.158, 6.157, 4.899], [-6.161, 9.24, 4.899], [-9.237, 6.162, 4.902], [-3.075, 3.072, 4.9], [-3.076, 6.149, 4.899], [-3.078, 9.23, 4.898], [-6.159, 4.613, 5.98], [-3.073, 4.608, 5.99], [-3.069, 7.686, 5.987], [-6.166, 7.702, 5.987], [-6.165, 10.78, 5.989], [0.004, 4.616, 5.994], [0.006, 7.691, 5.996], [-0.003, 1.545, 5.998], [-4.618, 7.69, 7.058], [-4.623, 10.782, 7.066], [-4.619, 4.591, 7.068], [-1.532, 4.604, 7.086], [-1.529, 7.681, 7.089], [-7.703, 7.712, 7.093], [1.539, 4.629, 7.097], [-1.537, 1.539, 7.1], [-4.636, 6.136, 8.126], [-4.6, 9.238, 8.132], [-7.72, 6.162, 8.166], [-1.511, 6.135, 8.179], [-1.535, 9.216, 8.186], [-1.551, 3.076, 8.193], [1.532, 3.102, 8.2], [1.552, 6.163, 8.205], [-3.094, 6.119, 9.187], [-6.174, 6.13, 9.218], [-6.11, 9.252, 9.228], [-3.09, 9.218, 9.254], [-0.03, 3.104, 9.3], [-3.084, 3.046, 9.307], [0.007, 0.032, 9.316], [0.032, 6.159, 9.313], [-6.148, 7.688, 10.241], [-3.092, 7.63, 10.261], [-3.127, 4.626, 10.313], [-6.172, 4.603, 10.349], [-6.072, 10.768, 10.362], [-0.03, 1.601, 10.409], [0.008, 4.632, 10.43], [0.006, 7.666, 10.438], [-4.626, 7.438, 11.288], [-7.646, 7.933, 11.383], [-1.627, 4.879, 11.429], [1.641, 4.394, 11.459], [-1.61, 7.544, 11.456], [-4.641, 4.554, 11.476], [-4.562, 10.93, 11.53], [-1.543, 1.586, 11.652], [2.3, 5.873, 13.312], [-7.239, 6.671, 13.338], [-2.304, 3.556, 13.332], [-2.021, 9.015, 13.338], [-4.754, 8.094, 13.499], [-0.024, 4.746, 13.659], [-7.067, 9.366, 13.853], [-2.231, 6.324, 13.866], [-4.766, 5.4, 13.909], [-4.31, 10.432, 14.019], [0.227, 7.287, 14.077], [-0.234, 2.16, 14.085], [-3.864, 3.225, 15.571], [-8.506, 6.301, 15.598], [-3.256, 8.214, 15.598], [-5.941, 7.252, 15.638], [-1.347, 4.259, 15.692], [1.342, 5.207, 15.698], [-5.653, 9.844, 16.329], [-1.538, 1.655, 16.401], [-6.131, 4.687, 16.365], [-1.027, 6.8, 16.398], [-3.566, 5.726, 16.385], [1.048, 2.668, 16.407], [0.003, 4.715, 17.992], [-4.625, 7.817, 17.947], [-2.566, 3.692, 17.99], [2.58, 5.728, 17.992], [-7.188, 6.76, 17.968], [-2.045, 8.834, 17.962], [-2.303, 6.263, 18.784], [-6.902, 9.315, 18.787], [-4.878, 5.243, 18.78], [0.278, 7.272, 18.8], [-0.238, 2.143, 18.805], [-4.353, 10.351, 18.781], [-1.281, 4.198, 20.339], [-5.899, 7.28, 20.343], [-3.848, 3.164, 20.328], [1.293, 5.233, 20.353], [-8.455, 6.256, 20.364], [-3.337, 8.305, 20.332], [-3.608, 5.73, 21.135], [1.042, 2.67, 21.182], [-6.173, 4.721, 21.166], [-0.992, 6.746, 21.152], [-1.502, 1.627, 21.178], [-5.634, 9.843, 21.177]]}, "structure_relaxed_in_r2scan": {"lattice_angstrom": [[3.079, 6.157, 0.0], [-9.236, 6.157, 0.0], [-2.469, 1.633, 38.229]], "species": ["Re", "Re", "Re", "Re", "Re", "Re", "Re", "Re", "Re", "Re", "Re", "Re", "Re", "Re", "Re", "Re", "Re", "Re", "Re", "Re", "Re", "Re", "Re", "Re", "Si", "Si", "Si", "Si", "Si", "Si", "Si", "Si", "Si", "C", "C", "C", "C", "C", "C", "C", "C", "Si", "Si", "Si", "Si", "Si", "Si", "Si", "Si", "C", "C", "C", "C", "C", "C", "C", "C", "Si", "Si", "Si", "Si", "Si", "Si", "Si", "Si", "C", "C", "C", "C", "C", "C", "C", "C", "Si", "Si", "Si", "Si", "Si", "Si", "Si", "Si", "C", "C", "C", "C", "C", "C", "C", "C", "Si", "Si", "Si", "Si", "Si", "Si", "Si", "Si", "C", "C", "C", "C", "C", "C", "C", "C", "Si", "Si", "Si", "Si", "Si", "Si", "Si", "Si", "C", "C", "C", "C", "C", "C", "C", "C", "Si", "Si", "Si", "Si", "Si", "Si", "Si", "Si", "C", "C", "C", "C", "C", "C", "C", "C", "Si", "Si", "Si", "Si", "Si", "Si", "Si", "Si", "C", "C", "C", "C", "C", "C", "C", "C", "Si", "Si", "Si", "Si", "Si", "Si", "Si", "Si", "C", "C", "C", "C", "C", "C", "C", "C", "Si", "Si", "Si", "Si", "Si", "Si", "Si", "Si", "C", "C", "C", "C", "C", "C", "C", "C", "Si", "Si", "Si", "Si", "Si", "Si", "Si", "Si", "Re", "Re", "Re", "Re", "Re", "Si", "Re", "Re", "Re", "Re", "Re", "Re", "Re", "Re", "Re", "Re", "Re", "Re", "Re", "Re", "Re", "Re", "Re", "Re", "Re", "Re", "Re", "Re", "Re", "Re", "Re", "Re", "Re", "Re", "Re", "Re", "Re", "Re", "Re", "Re", "Re", "Re", "Re", "Re", "Re", "Re", "Re", "Re"], "cartesian_positions_angstrom": [[0.398, 7.244, -15.517], [-0.128, 2.118, -15.495], [-6.796, 9.253, -15.478], [-2.183, 6.203, -15.482], [-4.202, 10.274, -15.464], [-4.744, 5.122, -15.465], [0.114, 4.708, -14.879], [2.717, 5.71, -14.798], [-7.002, 6.634, -14.742], [-4.452, 7.692, -14.714], [-1.891, 8.762, -14.701], [-2.417, 3.609, -14.681], [1.203, 2.515, -13.217], [-0.926, 6.73, -13.198], [-5.463, 9.716, -13.204], [-3.462, 5.688, -13.173], [-1.424, 1.568, -13.134], [-6.016, 4.637, -12.939], [1.475, 4.989, -12.647], [-1.035, 4.22, -12.442], [-5.836, 7.304, -12.393], [-3.182, 8.152, -12.37], [-8.332, 6.095, -12.386], [-3.715, 3.176, -12.343], [2.143, 6.582, -10.938], [-1.973, 2.522, -10.878], [-4.343, 10.81, -10.476], [-4.811, 4.583, -10.45], [-7.492, 7.5, -10.43], [-1.664, 7.889, -10.396], [-4.571, 7.698, -10.326], [1.178, 4.424, -10.362], [-1.399, 4.788, -10.213], [-7.755, 9.074, -9.343], [-4.637, 9.271, -9.304], [-4.569, 6.131, -9.284], [-1.517, 6.33, -9.268], [1.583, 5.993, -9.263], [-7.586, 6.086, -9.198], [-1.627, 9.303, -9.177], [-1.63, 3.209, -9.184], [-6.181, 9.224, -8.225], [-0.037, 3.018, -8.194], [0.041, 6.207, -8.194], [-3.07, 6.185, -8.167], [-6.1, 12.242, -8.182], [-6.092, 6.136, -8.132], [-3.135, 9.264, -8.126], [-3.151, 3.126, -8.13], [0.005, 4.614, -7.126], [-6.142, 7.703, -7.093], [-0.01, 1.496, -7.103], [-6.159, 10.735, -7.084], [-3.103, 7.708, -7.065], [-0.002, 7.716, -7.077], [-3.078, 4.655, -7.057], [-6.154, 4.622, -7.03], [1.534, 4.61, -6.005], [-1.528, 4.621, -5.998], [-7.695, 7.69, -6.007], [-1.546, 7.698, -5.988], [-1.539, 1.533, -5.992], [-4.626, 7.704, -5.976], [-4.624, 10.769, -5.978], [-4.615, 4.628, -5.964], [1.536, 6.15, -4.906], [-1.532, 3.078, -4.907], [-4.618, 9.237, -4.888], [-7.702, 6.158, -4.903], [-7.7, 9.23, -4.911], [-1.536, 6.157, -4.903], [-4.613, 3.078, -4.895], [-4.623, 6.165, -4.888], [-6.157, 9.236, -3.81], [0.0, 0.0, -3.81], [-3.079, 6.157, -3.81], [-3.079, 9.236, -3.81], [-6.157, 6.157, -3.81], [0.0, 3.079, -3.81], [0.0, 6.157, -3.81], [-3.079, 3.079, -3.81], [-6.157, 10.775, -2.721], [0.0, 1.539, -2.721], [-3.079, 7.696, -2.721], [-6.157, 4.618, -2.721], [-6.157, 7.696, -2.721], [0.0, 4.618, -2.721], [0.0, 7.696, -2.721], [-3.079, 4.618, -2.721], [-4.618, 7.696, -1.633], [-4.618, 10.775, -1.633], [-1.539, 4.618, -1.633], [-1.539, 7.696, -1.633], [-4.618, 4.618, -1.633], [-7.696, 7.696, -1.633], [1.539, 4.618, -1.633], [-1.539, 1.539, -1.633], [-4.618, 9.236, -0.544], [-7.696, 6.157, -0.544], [-1.539, 6.157, -0.544], [-4.618, 3.079, -0.544], [-4.618, 6.157, -0.544], [1.539, 3.079, -0.544], [1.539, 6.157, -0.544], [-1.539, 3.079, -0.544], [-3.079, 6.157, 0.544], [-3.079, 9.236, 0.544], [0.0, 3.079, 0.544], [0.0, 6.157, 0.544], [-3.079, 3.079, 0.544], [-6.157, 6.157, 0.544], [-6.157, 9.236, 0.544], [0.0, 0.0, 0.544], [-3.079, 7.696, 1.633], [-6.157, 4.618, 1.633], [0.0, 4.618, 1.633], [0.0, 7.696, 1.633], [-3.079, 4.618, 1.633], [-6.157, 7.696, 1.633], [-6.157, 10.775, 1.633], [0.0, 1.539, 1.633], [-1.539, 4.618, 2.721], [-1.539, 7.696, 2.721], [-7.696, 7.696, 2.721], [1.539, 4.618, 2.721], [-1.539, 1.539, 2.721], [-4.618, 4.618, 2.721], [-4.618, 7.696, 2.721], [-4.618, 10.775, 2.721], [-1.539, 6.157, 3.81], [-4.618, 3.079, 3.81], [1.539, 3.079, 3.81], [1.539, 6.157, 3.81], [-1.539, 3.079, 3.81], [-4.618, 6.157, 3.81], [-4.618, 9.236, 3.81], [-7.696, 6.157, 3.81], [0.002, 3.08, 4.902], [0.002, 6.155, 4.902], [-6.159, 6.157, 4.898], [-6.161, 9.239, 4.898], [-9.237, 6.161, 4.902], [-3.076, 3.073, 4.9], [-3.077, 6.151, 4.898], [-3.079, 9.231, 4.897], [-6.159, 4.614, 5.982], [-3.075, 4.611, 5.988], [-3.071, 7.687, 5.984], [-6.166, 7.701, 5.985], [-6.164, 10.778, 5.989], [0.007, 4.615, 5.995], [0.008, 7.692, 5.993], [-0.0, 1.544, 5.995], [-4.62, 7.689, 7.055], [-4.623, 10.779, 7.068], [-4.62, 4.596, 7.07], [-1.534, 4.607, 7.079], [-1.53, 7.683, 7.08], [-7.701, 7.708, 7.089], [1.542, 4.628, 7.098], [-1.534, 1.539, 7.094], [-4.638, 6.143, 8.131], [-4.6, 9.23, 8.129], [-7.717, 6.161, 8.165], [-1.51, 6.14, 8.163], [-1.535, 9.214, 8.179], [-1.551, 3.076, 8.18], [1.537, 3.095, 8.197], [1.553, 6.167, 8.203], [-3.084, 6.132, 9.175], [-6.181, 6.13, 9.225], [-6.106, 9.237, 9.226], [-3.088, 9.208, 9.249], [-0.032, 3.106, 9.282], [-3.083, 3.05, 9.294], [0.01, 0.03, 9.313], [0.024, 6.171, 9.301], [-6.15, 7.68, 10.271], [-3.081, 7.627, 10.273], [-3.111, 4.635, 10.287], [-6.168, 4.587, 10.343], [-6.07, 10.759, 10.347], [-0.03, 1.61, 10.398], [0.002, 4.643, 10.401], [-0.009, 7.676, 10.436], [-4.61, 7.418, 11.302], [-7.668, 7.98, 11.402], [-1.612, 4.824, 11.404], [1.626, 4.425, 11.429], [-1.615, 7.608, 11.5], [-4.621, 4.608, 11.438], [-4.567, 10.836, 11.526], [-1.55, 1.595, 11.625], [2.254, 5.888, 13.304], [-7.257, 6.67, 13.34], [-2.235, 3.533, 13.306], [-2.019, 9.143, 13.402], [-4.694, 8.168, 13.488], [-0.023, 4.754, 13.658], [-7.063, 9.374, 13.879], [-2.206, 6.356, 13.829], [-4.805, 5.542, 13.74], [-4.448, 10.491, 14.043], [0.234, 7.296, 14.081], [-0.229, 2.164, 14.088], [-3.831, 3.197, 15.566], [-8.549, 6.369, 15.632], [-3.265, 8.135, 15.603], [-5.989, 7.337, 15.642], [-1.355, 4.276, 15.713], [1.313, 5.235, 15.733], [-5.669, 9.897, 16.312], [-1.555, 1.664, 16.366], [-6.143, 4.719, 16.296], [-1.037, 6.788, 16.395], [-3.616, 5.693, 16.331], [1.024, 2.714, 16.408], [-0.029, 4.749, 18.009], [-4.656, 7.862, 17.929], [-2.587, 3.715, 18.008], [2.561, 5.744, 18.008], [-7.181, 6.745, 17.96], [-2.095, 8.901, 17.933], [-2.356, 6.331, 18.737], [-6.92, 9.322, 18.757], [-4.882, 5.265, 18.734], [0.243, 7.319, 18.746], [-0.254, 2.153, 18.759], [-4.374, 10.372, 18.737], [-1.324, 4.226, 20.344], [-5.934, 7.334, 20.354], [-3.892, 3.198, 20.335], [1.28, 5.25, 20.354], [-8.488, 6.315, 20.35], [-3.345, 8.304, 20.339], [-3.626, 5.749, 21.107], [1.031, 2.693, 21.158], [-6.185, 4.745, 21.124], [-0.998, 6.748, 21.103], [-1.528, 1.656, 21.143], [-5.652, 9.882, 21.146]]}}], "notes_on_the_results": {"notes": ["the search could add or remove atoms at the chemical potentials given, as if from a reservoir, and the interface energy includes what that gained; had the two crystals been their only source, with pure elements left over, the same cells would give 2.58 J/m², or less if those elements reacted in turn"]}, "run_times": ["structure search with the learned potential PET-MAD, 3 runs (224 to 241 atoms): 828 to 1,193 s each on 16 vCPUs (AMD EPYC, Intel Xeon).", "r²SCAN relaxation in our DFT code, 2 runs (224 to 241 atoms): 398 to 458 s each on 16 vCPUs (AMD EPYC, Intel Xeon).", "r²SCAN single point in our DFT code (224 atoms): 2,156 s on 16 vCPUs (Intel Xeon).", "r²SCAN single point in our DFT code (241 atoms): 136 s on 16 vCPUs (AMD EPYC)."]}